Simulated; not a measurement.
{"material": "amorphous Sb₄₆As₂₁Se₃₃", "nominal_atomic_percent": {"As": 21.0, "Sb": 46.0, "Se": 33.0}, "how_its_cells_were_made": "A learned potential (a NEP) cooled 6 melts of about 100 atoms (starting temperature 1200 K) at 0.7 to 2.1 K/ps, under 0.3 GPa, and another, PET-MAD, annealed them. VASP, in r²SCAN+rVV10 without spin, then relaxed each glass's atoms and volume at 0 K. The melts were cooled under a load, which was chosen to bring six trial glasses near their measured densities. So fast a quench leaves more disorder than a real glass has, and the composition may really crystallise or unmix.", "cell": "Number 1 of 6. One cell's values scatter about the glass's.", "atoms_in_the_cell": {"As": 21, "Sb": 45, "Se": 32}, "structure": {"method": "A learned potential's quench, last relaxed in r²SCAN+rVV10 by our DFT code.", "cubic_cell_side_angstrom": 14.194, "positions_angstrom": {"As": [[7.99, 8.09, 1.9], [10.23, 3.71, 12.28], [1.16, 11.87, 11.52], [8.68, 11.49, 1.6], [11.34, 1.5, 6.68], [2.92, 7.68, 1.96], [6.43, 6.36, 2.73], [9.81, 13.89, 7.4], [6.62, 10.13, 1.63], [3.4, 10.92, 11.23], [9.61, 7.04, 10.37], [8.46, 4.86, 10.96], [9.4, 2.74, 5.67], [1.59, 0.11, 12.14], [2.29, 7.07, 12.62], [7.86, 0.9, 6.42], [5.11, 1.67, 4.68], [6.98, 12.4, 12.48], [3.5, 9.92, 13.48], [2.58, 0.6, 9.91], [7.79, 6.98, 6.75]], "Sb": [[5.07, 10.1, 7.64], [7.67, 13.18, 3.46], [3.79, 2.91, 10.59], [1.55, 4.69, 9.52], [10.08, 5.14, 1.19], [7.94, 11.89, 9.94], [12.67, 2.19, 0.25], [12.15, 0.14, 4.54], [4.8, 13.25, 11.31], [12.5, 5.76, 4.36], [13.38, 9.23, 11.2], [6.18, 6.72, 8.97], [9.6, 1.74, 3.14], [0.76, 4.86, 12.29], [13.0, 12.06, 6.06], [10.38, 7.25, 7.74], [7.22, 9.38, 5.71], [0.43, 1.42, 3.8], [11.62, 12.61, 11.76], [4.31, 5.29, 5.56], [13.89, 11.85, 0.29], [4.27, 14.16, 2.76], [9.5, 0.14, 10.73], [4.86, 3.23, 0.11], [7.09, 1.72, 8.88], [6.19, 9.91, 13.2], [10.14, 11.9, 5.6], [0.46, 2.08, 8.96], [11.31, 8.55, 0.21], [10.59, 9.87, 2.74], [8.15, 6.77, 13.74], [2.44, 11.49, 1.33], [1.12, 9.4, 2.91], [8.75, 1.59, 13.17], [13.43, 6.3, 8.81], [1.61, 5.38, 2.56], [3.33, 0.46, 6.34], [4.6, 7.75, 4.01], [12.03, 6.58, 11.36], [1.01, 11.94, 8.82], [7.22, 5.07, 4.96], [5.34, 6.11, 14.15], [9.86, 10.68, 13.05], [11.32, 2.43, 10.18], [0.8, 8.0, 6.52]], "Se": [[4.04, 3.5, 3.54], [4.11, 7.45, 7.7], [11.62, 4.92, 7.52], [8.69, 3.79, 8.76], [12.7, 8.24, 5.28], [4.34, 6.21, 11.65], [1.66, 2.42, 6.56], [6.0, 2.48, 12.04], [6.55, 0.13, 1.41], [2.23, 9.86, 5.28], [12.44, 11.77, 2.52], [13.42, 6.15, 1.88], [5.3, 12.23, 4.23], [13.17, 1.42, 11.7], [1.8, 13.46, 4.48], [10.7, 10.39, 10.53], [13.05, 13.34, 8.4], [3.57, 14.0, 13.47], [13.68, 9.8, 8.53], [10.77, 0.41, 0.3], [13.85, 9.16, 0.02], [4.9, 3.01, 8.2], [1.27, 5.62, 5.14], [10.13, 6.51, 3.46], [2.27, 3.24, 13.69], [8.16, 3.48, 1.71], [6.48, 9.24, 9.69], [6.07, 12.72, 8.36], [9.11, 10.25, 7.31], [11.81, 3.07, 2.85], [1.51, 8.06, 10.59], [0.26, 0.52, 1.26]]}}, "density": {"method": "The volume that VASP's r²SCAN+rVV10 gave after the learned potential's quench.", "known_error": "It was about 4% under the measured density in 32 chalcogenide glasses and films.", "g_per_cm3": 5.56}, "thermal_conductivity": {"method": "Calculated by the harmonic theory of Allen and Feldman, in r²SCAN+rVV10 without spin, by our plane-wave PAW DFT code. That relaxed the cell's atoms again at its volume, to 0.003 eV/Å, and found its force constants by perturbation theory, at 300 eV and Γ. They were interpolated to 4×4×4 wavevectors, with the long-ranged forces of the Born charges. A mode's diffusivity sums its couplings to the others by the heat flux, and we gave that sum's delta function a Gaussian's standard deviation of 0.36 meV, which is four spacings of the lower half of the modes. The modes have Bose–Einstein statistics, and the structure is frozen at every temperature. Anharmonicity, the long free paths of sound waves, any electrons' heat and a film's interfaces are left out.", "known_error": "It usually reads low, and it failed its check on changes. For about 35 chalcogenide glasses and films at room temperature, it gave a median of about 0.75 of the measured value, and 0.6 to 1.15 for eight in ten. Most bulk selenides read about 0.7, as did Ge₂Sb₂Te₅, the best-measured film, while one laboratory's films and two Te-rich glasses mostly read high. It followed the changes among bulk Ge–Ga–Se glasses, but among like tellurides it did worse than assuming none. Other temperatures are unchecked, and many such glasses soften or crystallise below 600 K.", "at_300_k_w_per_m_k": 0.18, "along_x_y_and_z_at_300_k_w_per_m_k": [0.199, 0.159, 0.181], "by_temperature_w_per_m_k": {"100 K": 0.164, "150 K": 0.173, "200 K": 0.177, "250 K": 0.179, "300 K": 0.18, "400 K": 0.181, "500 K": 0.181, "600 K": 0.182}}, "dielectric_response": {"method": "Perturbation theory in r²SCAN+rVV10 by our DFT code, on one shifted k-point, with the ions' part from the harmonic modes at Γ. One soft mode can dominate that part in a cell.", "known_error": "These weren't checked against measurements, and defect levels in a quenched cell's gap can inflate them. In 99 chalcogenide cells the electronic constant was a median 6% above that of a method in VASP, and the static one 9%. In this cell, the program warned that the k-points may be too few for this response.", "electronic_dielectric_constant": 19.3, "static_dielectric_constant": 34.7, "mean_born_charges_e": {"As": -0.23, "Sb": 2.0, "Se": -2.66}}, "notes_on_the_results": {"remarks": ["1 of the 6 melts showed Bragg peaks at first, and ended amorphous only when cooled again, faster."]}, "run_times": ["r²SCAN+rVV10 relaxation, perturbation theory with a field and Allen–Feldman sums in our DFT code (98 atoms): 947 s on 16 vCPUs (AMD EPYC)."]}